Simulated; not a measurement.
{"formula": "Bi2P4O13", "space_group": "C2/c", "property": "doping limits", "method": {"name": "r²SCAN supercells of the charged native defects, at one k-point, corrected for their size, and set against HSE06's band edges", "program": "VASP 6.6.1, with our DFT code for the band edges and the permittivity, and pydefect 0.10.1 for the correction", "known_error": "Where two crystals' limits differed by 0.75 eV or more, the one with the lower value had reached the higher measured carrier density in 26 of 26 p-type pairs, mostly against three oxides, and 36 of 47 n-type ones, and in wide gaps the limits can be too hopeful by 0.7 eV or more."}, "notes": ["The limits are from vacancies of Bi, P and O; the vacancy of a whole P₄O₁₃ ion; interstitial Bi, P and O; the antisites O on Bi, O on P, Bi on O, P on O and P on Bi. Of the sites of O, only three were calculated. Net charges are in brackets, with any spin. With its electrons paired, each is taken at its usual charges, or, if it has none, at growing charges of both signs, up to one that is too great for it, and beyond 4 only as far as its ions' full charges lead. Unpaired electrons are tried where one of those states has a level for them. A listed state needn't be the defect's stable one anywhere in the gap, and at a high charge may include carriers that the host traps beside it. No molecular ion was calculated as an interstitial. The supercell has 114 atoms, and its images lie 12.0 Å apart. There, at one mean-value k-point, away from Γ, VASP relaxed 143 defect structures with PBEsol, and then, with r²SCAN, each defect's best at each charge that it held. A relaxation stops, often at its first step in the second functional, once it is predicted to gain under 4 meV more in the first or 8 meV in the second, and that gain is counted. One that runs out of steps may have up to 50 meV left. The size correction (after Kumagai and Oba) uses a static permittivity of 10.0 to 17.5 by axis.", "A limit is the Fermi level at which the first of these native defects costs nothing, and says nothing of whether a dopant dissolves or is shallow.", "The remaining notes are on the crystal's structure and ground state.", "With spin–orbit coupling a gap in r²SCAN is usually too narrow, so it needn't be nearer the real one than the gap without."], "caution": "Some of these results are doubtful; see the notes after them.", "structure": {"cell": {"a": 12.035, "b": 6.906, "c": 13.291, "beta": 106.4}, "sites": [["Bi", "8f", 0.1963, -0.0003, 0.0597], ["P", "8f", 0.0105, 0.3569, 0.3632], ["P", "8f", 0.2303, 0.4942, 0.1592], ["O", "4e", 0, 0.267, 0.25], ["O", "8f", 0.0018, 0.1941, 0.4343], ["O", "8f", 0.0966, 0.4994, 0.1569], ["O", "8f", 0.112, 0.4926, 0.3935], ["O", "8f", 0.1999, 0.0061, 0.7272], ["O", "8f", 0.2476, 0.1802, 0.9025], ["O", "8f", 0.249, 0.3276, 0.5988]], "relaxed_in": "r²SCAN", "starting_structure": "a measured one from the Crystallography Open Database"}, "values": {"host_band_gap_eV": 6.33, "p_type_limit_above_valence_band_eV": null, "n_type_limit_below_conduction_band_eV": 1.44, "growth_for_these_limits": "the best for each doping"}, "ground_state": {"method": "r²SCAN", "program": "our DFT code", "energy_above_hull_meV_per_atom": 0, "magnetic_order": "none"}, "notes_on_the_results": {"notes": ["Aligned by the mean electrostatic potential, HSE06's valence-band top lies 0.78 eV below r²SCAN's, and its conduction-band bottom 0.23 eV above r²SCAN's, whose gap is 5.32 eV with the supercell's settings. These values leave out spin–orbit coupling, which narrows the ground state's gap by 1.00 eV. The chemical potentials are bounded by the crystal's competing phases, calculated in our DFT code with r²SCAN at 0 K, and by O₂ at 1000 K and 1 bar, with free energies from CODATA and the NIST-JANAF tables. Any lower form of its own formula is ignored.", "p-type limit: not settled, since a calculation gave no energy for P on Bi (2+), which might pin first. The structures that did settle put it at 1.44 eV or more, counted from the valence-band top into the gap. With the Fermi level at that value, the O vacancy (2+) costs nothing. This is with chemical potentials, counted from the elements at 0 K, of −3.41 eV for Bi, −4.95 eV for P and −1.10 eV for O, in equilibrium with O₂ gas at 1000 K and 1 bar and solid BiP₃O₉ from the Materials Project.", "In that growth, with the Fermi level at the valence-band top, the formation energies, in the order in which the donors would pin it, are −2.88 eV for the O vacancy (2+), −8.05 eV for the P₄O₁₃ vacancy (6+), −3.74 eV for interstitial Bi (3+), −5.95 eV for Bi on O (5+), −3.72 eV for Bi on O (4+, spin 1/2), −1.17 eV for interstitial Bi (2+, spin 1/2), −1.72 eV for Bi on O (3+), −0.62 eV for interstitial P (3+), 0.32 eV for P on O (5+), 1.24 eV for P on O (4+, spin 1/2), 1.55 eV for P on O (3+), 1.40 eV for interstitial P (2+, spin 1/2), 1.47 eV for Bi on O (2+, spin 1/2), 1.10 eV for the O vacancy (+, spin 1/2), 4.59 eV for P on O (2+, spin 1/2), 4.54 eV for Bi on O (+), 6.06 eV for P on O (+), 7.88 eV for O on P (+, spin 1) and 8.50 eV for O on Bi (+, spin 1). For the P₄O₁₃ vacancy (5+) there is only a rough estimate from PBEsol, by which it would pin the Fermi level later. Around the O vacancy (2+), one P atom nearby moves 1.5 Å away from the site, and then has 4 O at 1.47 to 1.62 Å.", "n-type limit: 1.44 eV, counted from the conduction-band bottom into the gap. With the Fermi level there, the Bi vacancy (3−) costs nothing. This is in the growth that favours n-type doping most, with chemical potentials, counted from the elements at 0 K, of 0.00 eV for Bi, 0.00 eV for P and −3.15 eV for O, in equilibrium with elemental Bi and elemental P.", "In that growth, with the Fermi level at the conduction-band bottom, the formation energies, in the order in which the acceptors would pin it, are −4.31 eV for the Bi vacancy (3−), −1.50 eV for interstitial O (2−), −3.41 eV for O on Bi (5−), −1.64 eV for Bi on O (3−), −1.89 eV for Bi on O (4−, spin 1/2), −2.33 eV for the P vacancy (5−), −0.46 eV for P on O (−), −1.55 eV for O on Bi (4−, spin 1/2), −1.62 eV for O on P (6−, spin 1/2), −0.73 eV for the P vacancy (4−, spin 1/2), 0.09 eV for Bi on O (2−, spin 1/2), 0.29 eV for O on P (5−), 0.21 eV for the Bi vacancy (2−, spin 1/2), 0.96 eV for O on Bi (3−), 2.42 eV for O on P (4−, spin 1/2), 0.92 eV for Bi on O (−), 5.10 eV for O on P (3−), 4.21 eV for O on Bi (2−, spin 1/2), 2.47 eV for interstitial O (−, spin 1/2), 7.73 eV for O on P (2−, spin 1/2), 8.41 eV for O on Bi (−) and 11.66 eV for O on P (−). Around the Bi vacancy (3−), its 6 nearest O (at first 2.21 to 2.66 Å away) move about 0.15 Å outwards.", "HSE06 often falls short in a gap this wide. DD-RSH-CAM, a hybrid whose exact exchange follows the crystal's screening in r²SCAN, puts the band edges 8.2 eV apart, by our DFT code and without spin–orbit coupling. In oxides that is often 0.5 eV or more too wide. With its edges in place of HSE06's, the same defects would give an n-type limit of 2.06 eV. In our tests on four oxides and nitrides, published n-type limits lay within about 0.2 eV of DD-RSH-CAM's, and three p-type ones between the two hybrids'.", "Interstitial Bi (5+), interstitial Bi (4+), interstitial P (5+), interstitial P (4+), O on Bi (3+), O on Bi (2+), O on P (3+), O on P (2+), P on O (7+) and P on O (6+) are left out, since each doesn't hold that charge here, and takes electrons from the valence band or from distant atoms. O on P (7−), P on O (3−) and P on O (2−) are left out, since each doesn't hold that charge here, and gives electrons to the conduction band or to distant atoms. Whether a defect holds a charge was tested only in PBEsol or r²SCAN, so a state that is left out might be held with the Fermi level between r²SCAN's band edge and HSE06's. One of the runs for each of O on P (+, spin 1), P on O (2+, spin 1/2), O on Bi (5−) and O on P (4−, spin 1/2) gave no usable energy, so a cheaper form may have been missed. A hole or an electron in a wide orbital that is made of a band's own states is taken to move with that band's edge from r²SCAN to HSE06. The formation energies above include that change, which is 1.56 eV for O on Bi (+, spin 1).", "The remaining notes are on the crystal's structure and ground state.", "Without spin–orbit coupling, a wide gap in r²SCAN of an oxide of Bi is typically within about 10% of the measured edge of absorption."]}, "run_times": {"this_property": ["Our DFT code, r²SCAN single point (38 atoms, 24 k-points): 23 s on 4 vCPUs (AMD EPYC).", "Our DFT code, r²SCAN single point (38 atoms, 72 k-points): 15 s on 16 vCPUs (AMD EPYC).", "Our DFT code, HSE06 single point with band energies (38 atoms, 15 k-points, bands at 5 k-points): 4.8 min on 16 vCPUs (AMD EPYC).", "Our DFT code, r²SCAN single point with band energies (38 atoms, 50 k-points, bands at 4 k-points): 34 s on 4 vCPUs (Intel Xeon 6975P-C).", "Our DFT code, r²SCAN DFPT Γ-point phonons, permittivity and Born charges with their ground state (38 atoms, 24 k-points, further k-points of its own for the field's response): 2.4 min on 16 vCPUs (AMD EPYC).", "pydefect, finite-size charge corrections, 181 runs: 2 to 4 s each on 4 vCPUs, summing to 6.8 min.", "Our DFT code, r²SCAN DFPT permittivity and Born charges with their ground state (38 atoms, 24 k-points, further k-points of its own for the field's response): 39 s on 16 vCPUs (AMD EPYC).", "Our DFT code, RPA@r²SCAN dielectric matrix at one q-point with its ground state (38 atoms, 3 k-points, 2,210 empty bands, 100 eV screening cutoff): 2.3 min on 16 vCPUs (Intel Xeon).", "Our DFT code, DD-RSH-CAM single point (38 atoms, 15 k-points): 1.8 min on 16 vCPUs (AMD EPYC 9R45).", "Our DFT code, DD-RSH-CAM's screened stand-in single point with band energies (38 atoms, 15 k-points, bands at 5 k-points): 5.7 min on 16 vCPUs (AMD EPYC).", "Its runs, timed or not, include those on the perfect crystal, and any on an element, but not those behind its hull of competing phases."]}}